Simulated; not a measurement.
{"material": "amorphous Ga₈Te₈₀S₁₂", "family": "infrared chalcogenide glasses", "design": {"base": "Te", "second": "Ga", "second_percent": 8, "third": "S", "third_percent": 12, "fourth": null, "fourth_percent": 0}, "nominal_atomic_percent": {"Ga": 8.0, "S": 12.0, "Te": 80.0}, "method": "One cell of this glass, which learned potentials quenched from the melt and DFT then relaxed. One cell's values scatter about the glass's. The melts were cooled under a load, which was chosen to bring six trial glasses near their measured densities. So fast a quench leaves more disorder than a real glass has, and the composition may really crystallise or unmix. VASP then calculated the cells in r²SCAN+rVV10 at one k-point, without spin. A cell counts as relaxed if no force is over 0.15 eV/Å. A learned potential proposes how the ions follow a strain or a field, and directions in which it slides are pinned. That can leave one cell's modulus a fifth too high. The moduli are Voigt's averages, an upper bound. Neighbours are counted within 0.4 Å of the sum of their covalent radii but not across four-membered rings, and their means are over the atoms. The mean bond length averages each kind of bond's median. The formation energy is from the elements' crystals and molecules, whose runs had their own cutoff and k-meshes, with no correction. The electrons' responses are plain r²SCAN's. The spectrum is of independent electrons on a finer mesh, with the empty bands raised by HSE06's shift. Tauc's line is fitted where α is 100,000 to 400,000 per cm. The index is at 1550 nm, from that spectrum alone. The index leaves out the defects' absorption, below the Tauc gap or under 0.25 eV in r²SCAN. A nearly gapless cell's index can be a fifth from the others'.", "check_against_measurements": {"summary": "Against measurements on chalcogenide films and glasses, this method's mean error, and its root-mean-square error in a change, were: density 3% low and 4% (32 cases, and 1 with no value); Young's modulus 14% low and 20% (32 cases); index 7% high and 11% (18 cases); dielectric constant κ 4% high and 24% (8 cases, and 2 with no value); Tauc gap 22% low and 29% (27 cases). Over amorphous materials of all sorts, they were 1% high and 2% for 50 bond lengths, and 1% high and 13% for 53 coordination numbers. Between like materials the Tauc gap did no better than predicting no change. There were too few cases to judge dielectric constant κ. No formation energy or thermal conductivity was compared.", "properties": {"density": {"bar": "met", "least_change_taken_as_resolved": "10%"}, "Young's modulus": {"bar": "missed, with an error in a change of 20%, against a bar of 13% and 44% for predicting no change", "least_change_taken_as_resolved": "22%"}, "refractive index": {"bar": "missed, with an error in a change of 11%, against a bar of 3.5% and 22% for predicting no change", "least_change_taken_as_resolved": "13%"}, "mean bond length": {"bar": "missed, with an error in a change of 2.7% among films, against a bar of 2% and 22% for predicting no change", "least_change_taken_as_resolved": "4%"}, "mean coordination number": {"bar": "missed, with an error in a change of 13% (15% among films), against a bar of 10% and 69% for predicting no change", "least_change_taken_as_resolved": "17%"}}, "failed": {"Tauc gap, between like materials": "an error in a change of 29%, against a bar of 9% and 24% for predicting no change"}}, "caution": "Some of these results are doubtful; see the notes after them.", "atoms_in_the_cell": {"Ga": 8, "S": 12, "Te": 80}, "density_g_per_cm3": 5.338, "youngs_modulus_gpa": 16.964, "mean_coordination": 2.32, "mean_bond_length_angstrom": 2.687, "formation_energy_ev_per_atom": -0.014, "bulk_modulus_gpa": 15.473, "shear_modulus_gpa": 6.439, "failures": [], "structure_from_the_learned_potential": {"cubic_cell_side_angstrom": 14.878, "positions_angstrom": {"Ga": [[0.775, 4.775, 6.395], [11.421, 7.562, 7.331], [12.369, 4.82, 7.516], [12.046, 7.511, 10.332], [2.189, 1.364, 7.458], [13.603, 1.958, 6.218], [0.085, 7.197, 8.186], [9.032, 9.146, 9.414]], "S": [[9.769, 9.047, 7.235], [1.559, 7.991, 9.734], [0.982, 7.049, 6.119], [0.016, 1.213, 7.906], [10.935, 5.951, 9.013], [13.113, 0.021, 5.088], [14.367, 3.629, 4.915], [12.194, 6.231, 5.763], [14.467, 4.937, 8.476], [13.162, 8.587, 8.564], [10.453, 8.859, 11.141], [11.689, 2.691, 7.289]], "Te": [[2.186, 0.711, 3.534], [13.72, 8.087, 14.238], [9.864, 8.916, 3.702], [11.285, 13.273, 3.149], [2.89, 11.618, 11.212], [5.784, 13.528, 11.641], [12.668, 0.142, 11.62], [11.238, 5.397, 2.162], [10.654, 12.204, 9.991], [13.084, 10.397, 4.486], [7.281, 7.319, 12.789], [4.581, 10.617, 7.826], [11.795, 0.89, 14.63], [0.214, 6.635, 3.032], [7.784, 11.774, 5.567], [6.82, 9.761, 3.828], [1.269, 10.077, 12.905], [10.998, 14.72, 8.821], [0.072, 2.174, 2.3], [11.561, 11.465, 6.707], [13.989, 11.644, 9.872], [7.96, 11.501, 9.754], [14.662, 10.246, 1.683], [4.244, 10.897, 4.371], [6.854, 8.168, 6.664], [13.556, 2.645, 10.816], [13.508, 13.449, 7.044], [3.382, 14.339, 6.139], [4.8, 13.116, 2.849], [10.835, 9.443, 0.951], [4.533, 10.103, 14.714], [5.066, 5.335, 13.202], [6.876, 8.745, 0.256], [0.234, 13.632, 11.423], [3.114, 0.661, 9.839], [13.239, 6.186, 12.176], [7.369, 13.836, 3.81], [7.323, 1.177, 7.8], [4.024, 7.974, 6.677], [5.19, 13.886, 8.374], [4.199, 5.001, 10.519], [4.299, 0.827, 12.899], [0.474, 1.065, 14.601], [2.327, 8.361, 2.697], [9.75, 6.048, 14.775], [8.458, 4.217, 10.48], [6.764, 13.078, 14.8], [9.143, 6.28, 3.757], [1.398, 2.646, 11.126], [8.562, 3.57, 14.538], [9.72, 2.625, 4.586], [4.035, 3.401, 1.735], [6.345, 4.959, 5.952], [5.619, 5.71, 1.428], [1.333, 13.08, 2.531], [13.118, 3.438, 0.078], [4.444, 6.899, 3.746], [5.119, 9.544, 10.384], [10.201, 0.705, 2.036], [0.498, 11.694, 5.55], [8.669, 3.831, 6.938], [5.294, 2.653, 4.816], [2.361, 13.901, 0.01], [8.084, 0.251, 11.628], [12.068, 10.671, 13.303], [13.569, 12.231, 0.108], [0.298, 5.79, 0.403], [9.234, 13.377, 13.511], [7.456, 2.784, 3.007], [2.883, 3.363, 14.055], [3.054, 8.001, 13.307], [9.276, 14.407, 6.592], [9.474, 11.757, 1.597], [3.069, 3.751, 7.01], [10.047, 2.759, 12.332], [1.673, 11.235, 8.568], [6.146, 2.748, 10.222], [5.945, 0.785, 0.447], [1.607, 6.177, 11.294], [6.985, 7.454, 9.406]]}}, "structure_relaxed_by_dft": {"cubic_cell_side_angstrom": 15.137, "positions_angstrom": {"Ga": [[0.708, 4.831, 6.46], [11.569, 7.7, 7.512], [12.53, 4.942, 7.667], [12.316, 7.732, 10.431], [2.204, 1.454, 7.554], [13.771, 1.993, 6.507], [0.044, 7.281, 8.221], [9.202, 9.335, 9.626]], "S": [[9.916, 9.232, 7.425], [1.543, 7.963, 9.819], [0.949, 7.106, 6.142], [0.034, 1.245, 8.092], [11.16, 6.106, 9.236], [13.093, 0.04, 5.437], [14.344, 3.712, 5.122], [12.25, 6.339, 5.913], [14.681, 5.024, 8.542], [13.41, 8.729, 8.628], [10.732, 9.083, 11.281], [11.858, 2.783, 7.57]], "Te": [[2.036, 1.03, 3.903], [13.961, 8.326, 14.627], [10.038, 9.097, 3.87], [11.882, 13.107, 3.355], [2.796, 11.91, 11.316], [5.941, 13.806, 11.864], [12.846, 0.217, 11.788], [11.295, 5.565, 2.292], [10.823, 12.376, 10.03], [13.241, 10.318, 4.842], [7.487, 7.126, 12.867], [4.519, 10.626, 7.703], [12.402, 0.44, 14.947], [0.356, 6.65, 3.183], [7.755, 11.959, 5.504], [6.83, 10.034, 3.729], [1.337, 10.239, 13.044], [11.003, 14.996, 9.003], [15.075, 2.502, 2.66], [11.615, 11.634, 6.995], [14.232, 11.829, 10.134], [8.117, 11.721, 9.939], [14.731, 10.056, 2.068], [4.285, 11.187, 4.09], [6.961, 7.945, 6.811], [13.718, 2.737, 10.949], [13.593, 13.711, 7.311], [3.409, 14.562, 6.402], [4.933, 13.494, 2.694], [10.9, 9.544, 1.197], [4.801, 10.192, 14.362], [5.118, 5.399, 13.474], [7.139, 8.894, 14.988], [0.123, 13.871, 11.705], [3.119, 1.041, 10.064], [13.655, 6.538, 12.347], [7.538, 14.015, 3.723], [7.154, 1.166, 7.92], [4.171, 8.004, 6.781], [5.163, 14.274, 8.616], [4.306, 5.276, 10.779], [4.367, 0.634, 13.224], [0.183, 1.425, 15.12], [2.509, 8.289, 2.617], [9.989, 6.125, 15.042], [8.176, 4.54, 10.451], [7.349, 13.421, 15.089], [9.1, 6.526, 3.757], [1.18, 2.506, 11.694], [9.087, 3.56, 14.498], [10.216, 2.657, 4.812], [4.251, 3.153, 1.745], [6.483, 4.689, 5.831], [5.909, 5.372, 1.509], [1.188, 13.733, 2.877], [13.493, 4.033, 0.267], [4.7, 6.864, 3.531], [5.118, 10.003, 10.38], [11.446, 0.544, 2.392], [0.27, 11.891, 5.869], [8.851, 3.857, 6.945], [5.997, 2.258, 4.501], [2.08, 14.399, 0.288], [8.123, 0.409, 11.725], [12.477, 10.855, 13.777], [14.029, 12.19, 0.509], [0.391, 5.89, 0.435], [9.6, 13.977, 13.535], [8.231, 2.682, 2.874], [2.93, 3.376, 14.355], [3.095, 8.115, 13.312], [9.151, 14.666, 6.91], [9.859, 12.069, 1.667], [3.008, 3.74, 6.647], [10.13, 3.244, 11.977], [1.5, 11.396, 8.702], [5.771, 2.925, 10.224], [6.115, 0.757, 0.45], [1.274, 6.158, 11.368], [7.034, 7.744, 9.641]]}}, "notes_on_the_results": {"known_limit": "A later test found that the cells of amorphous Ga₈Te₈₀S₁₂ have partly unmixed. On average, Te is 99% of the atoms in a cell's richer half and 62% in the other, where a random mix would give about 87% and 73%. The means over the cells may therefore depend on their size, and needn't be a uniform film's. "}, "run_times": ["melt and quench on a learned NEP in LAMMPS, and an anneal on PET-MAD-S 1.6, 6 runs (100 atoms): 644 to 2,059 s each on 4 vCPUs (AMD EPYC, Intel Xeon).", "r²SCAN+rVV10 relaxation in VASP, 6 runs (100 atoms): 1,353 to 3,146 s each on 16 vCPUs (AMD EPYC, Intel Xeon).", "a step, with no result, 4 runs: 140 to 11,593 s each on 16 vCPUs (AMD EPYC, Intel Xeon).", "r²SCAN+rVV10 elastic constants in VASP, 6 runs (100 atoms): 1,307 to 2,895 s each on 16 vCPUs (AMD EPYC, Intel Xeon).", "HSE06 levels in VASP, 4 runs (100 atoms): 249 to 286 s each on 16 vCPUs (AMD EPYC, Intel Xeon).", "r²SCAN optical spectrum in VASP, 4 runs (100 atoms): 814 to 1,000 s each on 16 vCPUs (AMD EPYC, Intel Xeon)."]}